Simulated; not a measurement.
{"formula": "Ca4SeS3", "space_group": "P2/c", "property": "electric field gradients and quadrupole couplings", "method": {"name": "r²SCAN", "program": "dft", "known_error": "In our tests on 74 crystals, 83 quadrupole couplings of various elements lay typically 10% from the measured ones, and within 25% four times in five, though small ones can be far off."}, "notes": ["The gradients are for atoms at rest. Vzz is the tensor's principal value of largest size. A coupling is the size of eQVzz/h, for the isotope's tabulated quadrupole moment Q (Stone, IAEA, INDC(NDS)-0833, 2021). A site's number counts its element's sites in the structure's order.", "The remaining notes are on the crystal's structure and ground state.", "The gap in r²SCAN is typically 20 to 30% too narrow, by our tests."], "caution": "Some of these results are doubtful; see the notes after them.", "values": {"sites": {"Ca1": {"Vzz_1e21_V_per_m2": -0.35, "asymmetry": 0.47, "isotope": "43Ca", "quadrupole_coupling_size_MHz": 0.343, "highest_NQR_line_MHz": 0.072}, "Ca2": {"Vzz_1e21_V_per_m2": 0.38, "asymmetry": 0.48, "isotope": "43Ca", "quadrupole_coupling_size_MHz": 0.375, "highest_NQR_line_MHz": 0.078}, "Se": {"Vzz_1e21_V_per_m2": 0.58, "asymmetry": 0.72}, "S1": {"Vzz_1e21_V_per_m2": 0.47, "asymmetry": 0.25, "Vzz_axis": "at 65° to its shortest bond (to Ca)", "isotope": "33S", "quadrupole_coupling_size_MHz": 0.782, "highest_NQR_line_MHz": 0.395}, "S2": {"Vzz_1e21_V_per_m2": 0.53, "asymmetry": 0.97, "Vzz_axis": "along b", "isotope": "33S", "quadrupole_coupling_size_MHz": 0.885, "highest_NQR_line_MHz": 0.507}, "S3": {"Vzz_1e21_V_per_m2": 0.44, "asymmetry": 0.24, "Vzz_axis": "at 76° to its shortest bond (to Ca)", "isotope": "33S", "quadrupole_coupling_size_MHz": 0.744, "highest_NQR_line_MHz": 0.376}}}, "structure": {"cell": {"a": 7.05, "b": 8.143, "c": 7.049, "beta": 109.48}, "sites": [["Ca", "4g", 0.2513, 0.121, 0.0043], ["Ca", "4g", 0.2573, 0.3709, 0.4987], ["Se", "2e", 0, 0.6257, 0.25], ["S", "2e", 0, 0.1239, 0.25], ["S", "2f", 0.5, 0.3738, 0.25], ["S", "2f", 0.5, 0.8761, 0.25]], "relaxed_in": "r²SCAN", "starting_structure": "a calculated one from the Alexandria database"}, "ground_state": {"method": "r²SCAN", "program": "dft", "energy_above_hull_meV_per_atom": 7, "magnetic_order": "none"}, "notes_on_the_results": {"notes": ["By Löwdin's projections, S1's p orbital along the axis of Vzz holds 1.66 electrons, and the two across it 1.66 each on average; S2's p orbital along the axis of Vzz holds 1.66 electrons, and the two across it 1.66 each on average; S3's p orbital along the axis of Vzz holds 1.66 electrons, and the two across it 1.66 each on average. These counts move charge from anions to cations, so they compare only between sites with like neighbours, and to about 0.03 electron. In our tests an imbalance of under 0.2 electron followed the gradient poorly.", "Where the asymmetry is near 1, Vzz's sign and axis say little."]}, "run_times": {"this_property": ["r²SCAN single point with electric field gradients (16 atoms, 120 k-points): 8 s on 16 vCPUs (AMD EPYC).", "r²SCAN single point (16 atoms, 120 k-points): 13 s on 16 vCPUs (AMD EPYC).", "Together these used 5.6 vCPU-minutes."]}}